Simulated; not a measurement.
{"series": "Responses to fields and strains: ZrO2 with 2 La on cation sites, 1 anion vacancy and n uncompensated anion vacancies, in a cell of 32 formula units, stress-free", "what_changes": "the number n", "about": "These values are gathered from the members' own records, and the series may have further members that aren't given here. A pair of members is compared in the methods that have both. The methods disagree on it if two put it in opposite orders, each by more than any stated margin, and it's otherwise too close to tell if one is within that margin. Signs are counted likewise. A percentage is null where the mean size is within the margin. Agreement between methods doesn't show that they're right.", "quantities": [{"quantity": "the polar phase's mean static permittivity"}, {"quantity": "the polar phase's e33, in C/m²"}, {"quantity": "the polar phase's d33 with its plane clamped, in pm/V"}, {"quantity": "the tetragonal phase's mean static permittivity", "methods_and_checks": ["DFT, for one domain at 0 K, from structures that the learned potential PET-MAD proposed. Each functional has its own relaxations. Against measurements, the static permittivity of stress-free cells in r²SCAN+rVV10 had errors of −31 to +145% (8 values) in HfO2 and its alloys and −11 to +27% (6 values) in ZrO2 and its alloys."], "agreement": {"margin": 0.4, "all methods": {"on_each_pair's_order": {"agree": 1, "disagree": 1, "too_close_to_tell": 1}}, "r²SCAN against r²SCAN+rVV10": {"on_each_pair's_order": {"agree": 2, "disagree": 0, "too_close_to_tell": 1}, "mean_difference": 4.73, "mean_absolute_difference_as_percent_of_the_mean_size": 9.4}, "PBEsol against r²SCAN+rVV10": {"on_each_pair's_order": {"agree": 3, "disagree": 0}, "mean_difference": 1.5, "mean_absolute_difference_as_percent_of_the_mean_size": 8.5}, "LDA against r²SCAN+rVV10": {"on_each_pair's_order": {"agree": 2, "disagree": 1}, "mean_difference": -9.87, "mean_absolute_difference_as_percent_of_the_mean_size": 19.5}, "HSE06 against r²SCAN+rVV10": {"on_each_pair's_order": {"agree": 2, "disagree": 0, "too_close_to_tell": 1}, "mean_difference": 4.67, "mean_absolute_difference_as_percent_of_the_mean_size": 9.2}}}, {"quantity": "the monoclinic phase's mean static permittivity"}]}